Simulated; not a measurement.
{"formula": "Hf2CrNi9", "space_group": "P4/mmm", "property": "Bader charges", "method": {"name": "r²SCAN, with Bader's analysis of the density", "program": "our DFT code", "known_error": "In our tests on over 100 crystals, our DFT code's and VASP's mean charges of an element differed by 0.01 e in the median, and by about 0.3 e at most, in perchlorates, where our DFT code's match a calculation with all the electrons."}, "notes": ["Sites are numbered by element in the order of the structure's list, and are given only where an element's atoms differ by 0.05 e or more.", "A Bader charge is not an oxidation state: in a salt it's usually smaller, and in an alloy it also counts how the atoms share the space.", "Our own script averages the atoms' charges, and gives any maximum of the density on a bond between two like atoms of a non-metal or metalloid to those atoms.", "Electrons between the atoms, as in an electride, count as an atom's unless the density has a maximum there.", "The values leave out spin–orbit coupling.", "The remaining notes are on the crystal's structure and ground state.", "r²SCAN puts the magnetic metals Cr, Fe and Co too low in energy beside many of their compounds, so one that has been made can seem unstable, most of all where that element is among its competing phases.", "r²SCAN can give a metal moments that are too large, or that the real one lacks, and can choose the wrong order."], "values": {"mean_charges_e": {"Hf": 1.59, "Cr": 0.85, "Ni": -0.45}, "charges_of_unlike_sites_e": {"Ni1": -0.27, "Ni2": -0.51, "Ni3": -0.54, "Ni4": -0.42}, "mean_basin_volumes_Å3": {"Hf": 11.8, "Cr": 10.0, "Ni": 12.4}}, "structure": {"cell": {"a": 3.652, "c": 10.87}, "sites": [["Hf", "2g", 0, 0, 0.3274], ["Cr", "1a", 0, 0, 0], ["Ni", "1c", 0.5, 0.5, 0], ["Ni", "2e", 0, 0.5, 0.5], ["Ni", "2h", 0.5, 0.5, 0.3294], ["Ni", "4i", 0, 0.5, 0.1568]], "relaxed_in": "r²SCAN", "starting_structure": "a calculated one from the Alexandria database"}, "ground_state": {"method": "r²SCAN", "program": "our DFT code", "energy_above_hull_meV_per_atom": 47, "magnetic_order": "ferromagnetic"}, "run_times": {"this_property": ["Our DFT code, r²SCAN single point with Bader charges (12 atoms, 1,024 k-points, spin-polarised): 71 s on 16 vCPUs (AMD EPYC)."]}}